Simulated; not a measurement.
{"formula": "Rb2Mn3O4", "space_group": "C2/c", "property": "effective masses", "method": {"name": "r²SCAN+U without spin–orbit coupling or phonons, as the bare bands' conductivity masses, averaged over each edge's carriers at 300 K", "program": "The DFT code and BoltzTraP2 26.3.1"}, "notes": ["A carrier's mass is the harmonic mean over directions.", "The distance to the next band is the least at one k-point, among the states within 0.1 eV of the edge.", "The moments are held in their order, which a real crystal may have lost at 300 K. Another order, even of nearly the same energy, can halve or double a heavy mass.", "These masses can depend strongly on the U, and with the same U two codes differed by a quarter in one of our tests. Real carriers in such a crystal may hop as small polarons, which are left out.", "Coordinates of k are in the reciprocal axes of the conventional cell.", "The remaining notes are on the crystal's structure and ground state.", "In our tests on oxides of divalent Mn or Ni, the gap in r²SCAN with a U was mostly too narrow, by up to 1.8 eV.", "r²SCAN+U can choose the wrong magnetic order, or give one to a crystal that really has none."], "caution": "Some of these results are doubtful; see the notes after them.", "values": {"electron_mass_mₑ": 0.42, "electron_masses_by_direction_mₑ": {"at 16° from [10−1]": 0.4, "along b": 0.42, "at 33° from [101]": 0.43}, "electron_density_of_states_mass_mₑ": 0.41, "effective_density_of_conduction_states_at_300_K_per_cm3": 6.7e+18, "conduction_bottom_at": "Γ", "distance_to_the_next_conduction_band_of_its_spin_eV": 2.0, "hole_mass_mₑ": 3.9, "hole_masses_by_direction_mₑ": {"along b": 1.8, "at 18° from the normal to the bc plane": 8.5, "at 18° from c": 10}, "hole_density_of_states_mass_mₑ": 6.3, "effective_density_of_valence_states_at_300_K_per_cm3": 4e+20, "valence_top_at": "near k = (0.33, 0, −0.49)", "distance_to_the_next_valence_band_of_its_spin_eV": 0.0}, "structure": {"cell": {"a": 15.507, "b": 6.693, "c": 5.851, "beta": 101.83}, "sites": [["Rb", "8f", 0.1156, 0.1251, 0.4953], ["Mn", "4e", 0, 0.5195, 0.25], ["Mn", "8f", 0.1936, 0.3856, 0.0825], ["O", "8f", 0.0614, 0.3297, 0.0419], ["O", "8f", 0.2412, 0.3746, 0.7815]], "relaxed_in": "r²SCAN+U (U = 1.7 eV on Mn)", "starting_structure": "a calculated one from the Materials Project"}, "ground_state": {"method": "r²SCAN+U", "program": "dft", "energy_above_hull_meV_per_atom": 0, "magnetic_order": "antiferromagnetic"}, "notes_on_the_results": {"notes": ["The remaining notes are on the crystal's structure and ground state.", "A non-collinear magnetic order, of which none was calculated, is likely to be lower."], "on_the_method": {"known_error": "We have no test on magnets or on bands as narrow as its holes', whose masses depend strongly on the functional and the U, and whose real carriers often hop as small polarons."}}, "run_times": {"this_property": ["r²SCAN+U single point with band energies, 7 runs (18 atoms, 144 k-points, spin-polarised): from 30 s (bands at 1 k-point) to 1.8 min (bands at 296 k-points) on 16 vCPUs (AMD EPYC), summing to 8.1 min.", "BoltzTraP2, band interpolation and Boltzmann transport (18 atoms, 10 bands, 604 irreducible k-points): 32 s on 4 vCPUs (AMD EPYC).", "Together these used 2.2 vCPU-hours."]}}